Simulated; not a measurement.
{"formula": "IrPdZn6", "space_group": "Pmm2", "property": "orbital make-up of the electronic states", "method": {"name": "r²SCAN, with Löwdin's projections of the states", "program": "our DFT code", "known_error": "In our tests on 61 crystals, our DFT code and VASP agreed within 0.05 eV on a centre and 1 point on a share nine times in ten, but another choice of orbitals often changes a share by 10 to 60% of itself, and typically moves a centre by 0.1 eV, or by 0.3 for an early metal's d and 0.7 for a metal's p."}, "notes": ["Our DFT code projects the states on free atoms' orbitals, made orthogonal by Löwdin's method, and our own script averages over energy, so counts and shares are approximate.", "A shell's centre is the mean energy of the middle 80% of its filled states, over all its element's atoms, and its marks are the means around their 10% and 90% points. Its count includes its share of the bonds, so a formally empty shell has one too.", "In our tests against measurement (in arXiv:1505.05245 and arXiv:2007.11150), r²SCAN put the d states of Zn and Cd 1.6 to 3.2 eV too high.", "Energies are from the Fermi level, and states are counted down to −12 eV, or −17 for Zn 3d. A shell may have gaps between its marks, so its centre is a mean and needn't be a level. Weight in a distant band can pull a mark far out, and the centre too.", "Densities of states are of both spins, and are converged to about 5%, except beside narrow peaks and in dips. Those at the Fermi level are averaged over about 0.1 eV, so beside a steep edge they take in its tail.", "These states are calculated without spin–orbit coupling, which would split Ir 5d."], "caution": "Some of these results are doubtful; see the notes after them.", "values": {"filled_shells": {"Ir 5d": {"electrons_per_atom": 8.6, "centre_eV": -2.72, "lower_mark_eV": -5.7, "upper_mark_eV": -1.1}, "Pd 4d": {"electrons_per_atom": 9.6, "centre_eV": -3.57, "lower_mark_eV": -5.8, "upper_mark_eV": -2.3}, "Zn 3d": {"electrons_per_atom": 10.0, "centre_eV": -7.69, "lower_mark_eV": -8.3, "upper_mark_eV": -7.0}}, "states_at_the_fermi_level_per_eV_per_atom": 0.29, "mean_states_per_eV_per_atom_in_ranges_from_the_fermi_level": {"−1.5 to 0 eV": 0.32, "−0.3 to 0 eV": 0.32, "0 to 0.3 eV": 0.26, "0 to 1.5 eV": 0.26}, "shares_at_the_fermi_level_percent": {"Ir 5d": 22, "Pd 4d": 7, "Zn 3d": 2, "the rest": 69}, "states_at_the_fermi_level_per_eV_per_atom_of_its_element": {"Ir 5d": 0.51, "Pd 4d": 0.16, "Zn 3d": 0.008}}, "structure": {"cell": {"a": 4.301, "b": 5.289, "c": 4.842}, "sites": [["Ir", "1a", 0, 0, 0], ["Pd", "1d", 0.5, 0.5, 0.331], ["Zn", "1b", 0, 0.5, 0.0176], ["Zn", "1c", 0.5, 0, 0.3027], ["Zn", "2g", 0, 0.242, 0.5057], ["Zn", "2h", 0.5, 0.2528, 0.8243]], "relaxed_in": "r²SCAN", "starting_structure": "a calculated one from the Open Quantum Materials Database"}, "ground_state": {"method": "r²SCAN", "program": "our DFT code", "energy_above_hull_meV_per_atom": 14, "magnetic_order": "none"}, "notes_on_the_results": {"notes": ["Within 1.5 eV of the Fermi level the density of states, per eV and atom and averaged over about 0.1 eV, is highest (0.42) at the lower end of that range. Within 1.5 eV of the Fermi level it is lowest (0.23) at +1.25 eV.", "The rest of the states lies in shells that aren't named, such as most elements' outer s, or in no orbital, as between the atoms. At the Fermi level it is so large that the named shells are a poor description. Most metals' empty p shells aren't projected on, so their neighbours' counts and shares take in part of that weight."]}, "run_times": {"this_property": ["Our DFT code, r²SCAN single point with density of states (8 atoms, 448 k-points, 2,730-point k-mesh for the density of states): 37 s on 16 vCPUs (AMD EPYC)."]}}